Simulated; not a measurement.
{"formula": "RbAg2F4", "space_group": "C2/c", "property": "altermagnetism and spin splitting", "method": {"name": "r²SCAN", "program": "dft", "known_error": "Its classing of a given order agreed with a second analysis for all 137 antiferromagnets in our tests, so it is as sure as the calculated order and structure."}, "notes": ["These values belong to the calculated collinear order, which may well not be the real one, and another order would have others.", "The remaining notes are on the crystal's structure and ground state.", "r²SCAN can choose the wrong magnetic order, or give one to a crystal that really has none."], "caution": "The crystal's structure or ground state is in some doubt; see the notes after the results.", "values": {"is_altermagnet": false, "largest_spin_moment_within_a_sphere_μB": 0.49, "best_other_order_less_best_altermagnet_meV_per_magnetic_atom": -6.3}, "structure": {"cell": {"a": 8.715, "b": 11.734, "c": 6.057, "beta": 128.9}, "sites": [["Rb", "4e", 0, 0.38, 0.25], ["Ag", "4a", 0, 0, 0], ["Ag", "4c", 0.25, 0.25, 0], ["F", "8f", 0.1134, 0.1836, 0.5942], ["F", "8f", 0.2126, 0.4176, 0.8501]], "relaxed_in": "r²SCAN", "starting_structure": "a calculated one from the Alexandria database"}, "ground_state": {"method": "r²SCAN", "program": "dft", "energy_above_hull_meV_per_atom": 45, "magnetic_order": "antiferromagnetic", "kind_of_order_is_decided_in_this_method": false}, "notes_on_the_results": {"notes": ["In the calculated order, spins are opposed in half of the Ag2–Ag2 pairs at 3.40 Å. An element's sites are numbered as they come in the structure. The real crystal's pattern can be another.", "It isn't an altermagnet, since a translation takes one spin's atoms to the other's, which makes the two spins' bands the same at every k-point. Of the orders that were searched, the best altermagnet lies 6.3 meV per magnetic atom higher. That compares the best order of each sort on the structure and k-points of the search's rougher runs, and so leaves out what each gains by relaxing.", "The remaining notes are on the crystal's structure and ground state.", "The crystal's relaxation began in space group I4_1/a with 14 atoms in the primitive cell, and didn't keep that symmetry.", "Against the structure on which the magnetic orders were first compared, the lowest one's relaxation strains the crystal by up to 8.0% and shifts atoms by up to 0.13 Å.", "Without a U, the gap in r²SCAN of a compound with moments on an open d shell can be several times too narrow."]}}